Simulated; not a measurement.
{"case": "O in place of As at the interface of Pd(001) on GaAs(001)", "method": "The results below are calculated by density functional theory, and not measured. Each follows the name of its functional. The learned potential PET-MAD relaxed 64 starting structures. From its lowest, undistorted sites, forms found in other regions and displacements of the best, r²SCAN in our DFT code (PAW, 500 eV, Gaussian smearing of 0.1 eV) relaxed 20 to 0.02 eV/Å on a shifted 3×3 k-mesh, and gave the listed sites' values on 5×5. The slab has a dipole correction. Its two ends are held, at the distance that PET-MAD's relaxation or else the clean cell gave, unless r²SCAN's stress across it was over 0.3 GPa and so reset that. HSE06, also in our DFT code, ran on the whole cell at r²SCAN's structures. Its value is its difference from r²SCAN on 2×2, added to r²SCAN's. Taking that on 2×2 with another shift instead moves the energies and shifts that are given by up to 0.06 eV. For 3 of HSE06's sites our DFT code warned that a state with a gap or unpaired electrons might lie lower, which wasn't pursued. Band edges are the bulk crystal's in the same functional, placed in the cell by the potential at its atoms. For the lower density, only each region's lowest site, and any undistorted rival of a distorted one, were relaxed again by r²SCAN in a wider cell, with spin where they had it and values on 3×3. The meshes leave a change of under about 0.03 eV between the densities unresolved. A site has spin only where a moment is given. Nothing has spin–orbit coupling.", "check_against_measurements": "Too few measurements were found to check this method on compounds: r²SCAN missed 5 measured shifts of the barrier, all but one by hydrogen at an unknown density, by 0.06 eV (root mean square), against 0.14 eV for guessing no change. At contacts on Si and Ge the same method failed its checks of both segregation energies and shifts. No measurement tested a segregation or partition energy at a contact on a compound, which site is lowest, the barriers themselves, or any value in HSE06 or at the lower density.", "numerical_checks": "In 24 cases at contacts, r²SCAN single points in VASP came within 0.08 eV of our DFT code's for one segregation energy each and any shift, and a finer k-mesh moved those by up to 0.04 eV. A longer search found no lower site for that energy but for a form of Se in Si that only a dense sheet can take. A slab thinner by a fifth moved four dopants' energies at one contact by up to 0.07 eV from the semiconductor's interior and 0.13 eV from the metal's.", "limits": "This is one ordered interface at 0 K, with one dopant atom in each cell. It has no steps, dislocations, vacancies, clusters or second phases, which can dominate a real sample, and nothing tests whether so much of the dopant would dissolve.", "interface": "Calculated figures here are r²SCAN's, unless another method is named. Pd (fcc, space group Fm-3m, with a = 3.91 Å before straining) is laid with its (001) face on GaAs(001), and its [1 0 0] direction along the semiconductor's [1 1 0]. The semiconductor has r²SCAN's own lattice, and the contact is strained to fit it, by +2.5% both along that direction and across it. This orientation was picked because it fits a small cell, and needn't be the one in which a real film grows. The GaAs ends in a plane of 4 Ga. The next plane has 8 Pd, and the one over it 8 Pd. The bonds from the semiconductor to the contact, up to 1.2 times the sum of the covalent radii, are 16 Ga–Pd of 2.49 to 2.51 Å and 2 As–Pd of 2.73 Å. The slab has 30 Å of the semiconductor under 15 Å of the contact. The contact's far face is held on the strained crystal's sites, and is bare. The clean slab is calculated without spin, though r²SCAN would give the contact moments of up to 0.5 μB an atom, which the real metal lacks. Hydrogen closes 6 of the 8 bonds of the semiconductor's far face, and lone pairs fill the rest. The learned potential PET-MAD searched over where each crystal ends and how the two lie, with single atoms of Pd added or removed, and r²SCAN relaxed 3 of its lowest structures. The lowest that stayed abrupt was taken, with chemical potentials in the middle of their range. Short anneals with that potential then found no lower arrangement of the same atoms. The search may have missed a lower structure, and kept only abrupt ones, so any mixing or further reaction of the two crystals is left out. The structure wasn't compared with a measured one.", "definitions": "The segregation energy is that of the cell with O on the lowest site found at the interface, less that with it on the lowest found in one side's interior, both in place of As. It is negative where the dopant prefers the interface, which reaches from about 5.2 Å under the boundary to 3.6 Å over it. The boundary is the height at which GaAs, below, meets Pd. The energies in sites count from that lowest site at the interface. Every cell is neutral and has one dopant, so in an interior too the dopants form a sheet. Its carriers can pass to the other side, 1 to 2 nm away, so that reference isn't a bulk crystal's at a set Fermi level. The shift is the doped cell's barrier for electrons less the clean cell's, from the electrostatic potential at the deep atoms of each side, so that it includes any band bending in the first 1 to 2 nm. The barrier for holes changes by as much the other way. A barrier lies between the Fermi level and a band edge of bulk GaAs, and is negative where the Fermi level is in that band. It wasn't tried in place of Ga or Pd or as an interstitial, where it may lie lower.", "warnings": ["HSE06 had a coarse k-mesh here, on which other contacts' shifts were up to about 0.1 eV off.", "Some of these results are doubtful; see the notes after them."], "dopant_density_in_1e14_per_cm2": 1.56, "segregation_energy_eV": {"from the interior of GaAs": {"r2SCAN": -1.51, "HSE06": -1.59}}, "electron_barrier_shift_eV": {"r2SCAN": -0.22, "HSE06": -0.29}, "lowest_site_at_the_interface": {"relaxed_in": "r2SCAN", "place": "the second atomic layer of GaAs", "sort": "in place of As", "height_over_the_boundary_A": -2.7, "neighbours": "3 Ga at 1.96 to 2.02 Å", "replaces_atom": 81, "moved_off_that_site_A": 0.6}, "barriers_eV": {"r2SCAN": {"clean": {"for electrons": 0.55, "for holes": 0.41}, "doped": {"for electrons": 0.33, "for holes": 0.63}}, "HSE06": {"clean": {"for electrons": 0.79, "for holes": 0.56}, "doped": {"for electrons": 0.5, "for holes": 0.85}}}, "at_a_lower_density_in_r2SCAN": {"dopant_density_in_1e14_per_cm2": 0.78, "segregation_energy_eV": {"from the interior of GaAs": -1.65}, "electron_barrier_shift_eV": -0.11, "neighbours_at_the_interface": "3 Ga at 1.94 to 2.05 Å"}, "sites": [{"relaxed_in": "r2SCAN", "place": "the interior of GaAs", "sort": "in place of As", "height_over_the_boundary_A": -16.6, "neighbours": "3 Ga at 1.98 to 2.03 Å", "replaces_atom": 38, "moved_off_that_site_A": 0.4, "counts_as_the_interface": false, "energy_eV": {"r2SCAN": 1.51, "HSE06": 1.59}, "raises_the_upper_ends_levels_against_the_lowers_by_eV": {"r2SCAN": 0.41}}, {"relaxed_in": "r2SCAN", "place": "the interior of GaAs", "sort": "in place of As", "height_over_the_boundary_A": -16.2, "neighbours": "3 Ga at 1.98 to 2.05 Å", "replaces_atom": 38, "counts_as_the_interface": false, "energy_eV": {"r2SCAN": 1.54}, "raises_the_upper_ends_levels_against_the_lowers_by_eV": {"r2SCAN": 0.47}}, {"relaxed_in": "r2SCAN", "place": "the eighth atomic layer of GaAs", "sort": "in place of As", "height_over_the_boundary_A": -11.0, "neighbours": "3 Ga at 1.98 to 2.03 Å", "replaces_atom": 42, "moved_off_that_site_A": 0.5, "counts_as_the_interface": false, "energy_eV": {"r2SCAN": 1.42}, "raises_the_upper_ends_levels_against_the_lowers_by_eV": {"r2SCAN": 0.44}}, {"relaxed_in": "r2SCAN", "place": "the fourth atomic layer of GaAs", "sort": "in place of As", "height_over_the_boundary_A": -5.5, "neighbours": "3 Ga at 1.97 to 2.00 Å", "replaces_atom": 79, "moved_off_that_site_A": 0.6, "counts_as_the_interface": true, "energy_eV": {"r2SCAN": 0.89, "HSE06": 0.86}, "electron_barrier_shift_eV": {"r2SCAN": -0.35, "HSE06": -0.47}}, {"relaxed_in": "r2SCAN", "place": "the second atomic layer of GaAs", "sort": "in place of As", "height_over_the_boundary_A": -2.7, "neighbours": "3 Ga at 1.96 to 2.02 Å", "replaces_atom": 81, "moved_off_that_site_A": 0.6, "counts_as_the_interface": true, "energy_eV": {"r2SCAN": 0.0, "HSE06": 0.0}, "electron_barrier_shift_eV": {"r2SCAN": -0.22, "HSE06": -0.29}}], "change_in_an_electrons_potential_energy": {"about": "In r²SCAN, with the dopant on that lowest site: the median over the other atoms in slices of 4 Å, against the deep atoms of GaAs.", "height_over_the_boundary_A": [-30, -26, -22, -18, -14, -10, -6, -2, 2, 6, 9, 14], "eV": [0.0, 0.0, 0.0, 0.0, 0.0, 0.0, 0.01, 0.09, 0.2, 0.22, 0.22, 0.22]}, "structures": {"about": "Cartesian positions in Å, both relaxed in r²SCAN. The doped one has the lowest site at the interface, and began from PET-MAD's relaxed structure. Atoms count from 1.", "cell": [[8.0141, 0.0, 0.0], [0.0, 8.0141, 0.0], [0.0, 0.0, 60.3954]], "boundary_z": 38.11, "held_atoms": [1, 2, 8, 9, 15, 16, 22, 23, 29, 30, 31, 32, 33, 34, 123, 124, 129, 130, 135, 136, 141, 142, 147, 148, 153, 154, 159, 160, 165, 166], "clean": ["As 1.993 0.056 7.398", "Ga 4.170 4.029 9.005", "As 3.997 6.028 10.418", "Ga 6.000 1.987 11.835", "As 6.000 4.011 13.237", "Ga 8.012 0.005 14.670", "As 8.003 2.008 16.088", "As 1.992 3.876 7.787", "Ga 3.823 0.022 9.005", "As 3.997 2.021 10.418", "Ga 6.000 6.035 11.837", "As 6.000 0.005 13.268", "Ga 7.995 4.012 14.670", "As 8.003 6.015 16.088", "As 6.001 7.883 7.787", "Ga 7.829 4.029 9.005", "As 8.004 6.028 10.418", "Ga 1.993 2.028 11.837", "As 1.993 4.012 13.269", "Ga 3.988 0.005 14.670", "As 3.997 2.009 16.088", "As 6.000 4.062 7.398", "Ga 0.164 0.022 9.005", "As 8.004 2.021 10.418", "Ga 1.993 5.994 11.836", "As 1.993 0.004 13.238", "Ga 4.006 4.012 14.670", "As 3.997 6.016 16.088", "H 1.991 6.561 7.277", "H 1.995 4.652 6.500", "H 1.991 2.508 7.155", "H 6.002 6.514 7.157", "H 6.001 0.644 6.500", "H 6.000 2.554 7.277", "Ga 1.993 6.013 17.504", "As 1.993 0.005 18.920", "Ga 3.997 4.012 20.340", "As 3.995 6.015 21.758", "Ga 6.001 2.008 23.172", "As 6.001 4.011 24.589", "Ga 8.000 0.004 26.012", "As 7.997 2.008 27.430", "Ga 1.994 6.014 28.832", "As 1.994 0.004 30.244", "Ga 3.975 4.011 31.685", "Ga 1.993 2.011 17.505", "As 1.993 4.012 18.924", "Ga 3.995 0.005 20.340", "As 3.995 2.008 21.758", "Ga 6.001 6.015 23.173", "As 6.001 0.004 24.589", "Ga 7.999 4.011 26.012", "As 7.997 6.015 27.430", "Ga 1.994 2.008 28.832", "As 1.994 4.011 30.244", "Ga 3.975 0.004 31.685", "Ga 6.000 6.018 17.506", "As 6.000 0.005 18.926", "Ga 8.004 4.012 20.340", "As 8.006 6.015 21.758", "Ga 1.994 2.008 23.179", "As 1.994 4.011 24.599", "Ga 4.002 0.004 26.012", "As 4.005 2.008 27.430", "Ga 6.001 6.015 28.863", "As 6.001 0.004 30.288", "Ga 0.013 4.011 31.685", "Ga 6.000 2.006 17.506", "As 6.000 4.012 18.922", "Ga 8.006 0.005 20.340", "As 8.006 2.008 21.758", "Ga 1.994 6.015 23.179", "As 1.994 0.004 24.598", "Ga 4.002 4.011 26.012", "As 4.005 6.015 27.430", "Ga 6.001 2.008 28.863", "As 6.001 4.011 30.288", "Ga 0.013 0.004 31.685", "As 3.958 6.014 33.103", "Ga 6.001 2.007 34.446", "As 6.001 4.011 35.834", "Ga 7.901 0.003 37.393", "Pd 1.994 4.010 38.749", "Pd 0.041 4.011 40.828", "Pd 6.001 4.011 42.706", "Pd 7.985 2.007 38.900", "Pd 6.001 2.007 40.862", "Pd 3.982 2.007 42.709", "As 3.958 2.007 33.103", "Ga 6.001 6.014 34.446", "As 6.001 0.004 35.834", "Ga 7.901 4.011 37.393", "Pd 1.994 0.004 38.749", "Pd 0.041 0.004 40.828", "Pd 6.001 0.004 42.706", "Pd 7.985 6.014 38.901", "Pd 6.001 6.014 40.862", "Pd 3.982 6.014 42.709", "As 0.030 6.014 33.103", "Ga 1.994 2.007 34.602", "As 1.994 4.011 36.028", "Ga 4.101 0.003 37.393", "Pd 6.001 4.011 38.994", "Pd 3.948 4.011 40.828", "Pd 1.994 4.011 42.726", "Pd 4.018 2.007 38.900", "Pd 1.994 2.007 40.792", "Pd 0.006 2.007 42.709", "As 0.030 2.007 33.103", "Ga 1.994 6.014 34.602", "As 1.994 0.004 36.028", "Ga 4.101 4.011 37.393", "Pd 6.001 0.004 38.994", "Pd 3.948 0.004 40.828", "Pd 1.994 0.004 42.726", "Pd 4.018 6.014 38.901", "Pd 1.994 6.014 40.792", "Pd 0.006 6.014 42.709", "Pd 8.005 4.010 44.576", "Pd 6.001 4.010 46.434", "Pd 4.000 4.010 48.311", "Pd 1.995 4.010 50.174", "Pd 8.005 4.010 52.024", "Pd 6.000 4.010 53.895", "Pd 6.001 2.007 44.566", "Pd 4.003 2.007 46.442", "Pd 1.994 2.007 48.308", "Pd 8.005 2.006 50.171", "Pd 6.001 2.006 52.024", "Pd 3.997 2.006 53.895", "Pd 8.005 0.003 44.576", "Pd 6.001 0.003 46.434", "Pd 4.000 0.003 48.311", "Pd 1.995 0.003 50.174", "Pd 8.005 0.003 52.024", "Pd 6.000 0.003 53.895", "Pd 6.001 6.014 44.566", "Pd 4.003 6.014 46.442", "Pd 1.994 6.014 48.308", "Pd 8.005 6.014 50.171", "Pd 6.001 6.013 52.024", "Pd 3.997 6.013 53.895", "Pd 3.998 4.010 44.576", "Pd 1.994 4.010 46.443", "Pd 8.003 4.010 48.311", "Pd 6.002 4.010 50.176", "Pd 3.998 4.010 52.024", "Pd 1.993 4.010 53.895", "Pd 1.994 2.007 44.590", "Pd 8.000 2.007 46.442", "Pd 6.002 2.007 48.309", "Pd 3.998 2.006 50.171", "Pd 1.994 2.006 52.024", "Pd 8.004 2.006 53.895", "Pd 3.998 0.003 44.576", "Pd 1.994 0.003 46.443", "Pd 8.003 0.003 48.311", "Pd 6.002 0.003 50.176", "Pd 3.998 0.003 52.024", "Pd 1.993 0.003 53.895", "Pd 1.994 6.014 44.590", "Pd 8.000 6.014 46.442", "Pd 6.002 6.014 48.309", "Pd 3.998 6.014 50.171", "Pd 1.994 6.013 52.024", "Pd 8.004 6.013 53.895"], "doped": ["As 1.993 0.056 7.570", "Ga 4.170 4.029 9.176", "As 3.978 6.027 10.589", "Ga 5.977 1.988 12.008", "As 5.964 4.011 13.411", "Ga 7.972 0.005 14.843", "As 7.950 2.008 16.261", "As 1.992 3.876 7.958", "Ga 3.823 0.022 9.176", "As 3.978 2.022 10.590", "Ga 5.977 6.035 12.009", "As 5.964 0.005 13.441", "Ga 7.955 4.013 14.844", "As 7.950 6.017 16.262", "As 6.001 7.883 7.958", "Ga 7.829 4.029 9.176", "As 7.985 6.028 10.590", "Ga 1.970 2.028 12.009", "As 1.957 4.012 13.442", "Ga 3.948 0.006 14.844", "As 3.943 2.008 16.262", "As 6.000 4.062 7.569", "Ga 0.164 0.022 9.177", "As 7.985 2.020 10.590", "Ga 1.970 5.994 12.008", "As 1.957 0.004 13.410", "Ga 3.965 4.013 14.845", "As 3.943 6.017 16.262", "H 1.991 6.561 7.449", "H 1.995 4.652 6.671", "H 1.991 2.508 7.326", "H 6.002 6.514 7.328", "H 6.001 0.644 6.671", "H 6.000 2.554 7.449", "Ga 1.935 6.014 17.680", "As 1.921 0.005 19.099", "Ga 3.922 4.012 20.513", "As 3.908 6.013 21.933", "Ga 5.905 2.013 23.355", "As 5.889 4.012 24.784", "Ga 7.893 0.005 26.174", "As 7.882 1.999 27.599", "Ga 1.855 6.043 29.032", "As 1.820 0.005 30.509", "Ga 3.847 4.011 31.805", "Ga 1.935 2.010 17.681", "As 1.921 4.012 19.099", "Ga 3.921 0.005 20.518", "As 3.908 2.011 21.933", "Ga 5.905 6.011 23.355", "As 5.892 0.005 24.763", "Ga 7.897 4.012 26.193", "As 7.882 6.025 27.599", "Ga 1.855 1.980 29.033", "As 1.856 4.012 30.395", "Ga 3.872 0.004 31.869", "Ga 5.943 6.019 17.680", "As 5.930 0.005 19.101", "Ga 7.927 4.012 20.515", "As 7.914 6.013 21.937", "Ga 1.902 2.011 23.352", "As 1.889 4.012 24.774", "Ga 3.889 0.005 26.183", "As 3.869 1.995 27.617", "Ga 5.880 6.020 29.021", "As 5.869 0.005 30.449", "Ga -0.125 4.011 31.825", "Ga 5.943 2.006 17.680", "As 5.930 4.012 19.095", "Ga 7.928 0.005 20.520", "As 7.914 2.011 21.937", "Ga 1.902 6.013 23.352", "As 1.890 0.005 24.764", "Ga 3.879 4.012 26.209", "As 3.869 6.029 27.617", "Ga 5.880 2.003 29.021", "As 5.875 4.012 30.423", "Ga -0.207 0.005 31.958", "As 3.835 5.987 33.241", "Ga 5.787 2.267 34.702", "O 5.526 4.011 35.555", "Ga 7.969 0.004 37.420", "Pd 2.183 4.012 38.727", "Pd 0.106 4.011 40.811", "Pd 6.055 4.011 42.700", "Pd 8.045 1.980 38.940", "Pd 6.035 1.987 40.853", "Pd 4.033 2.001 42.713", "As 3.835 2.036 33.241", "Ga 5.787 5.757 34.702", "As 5.959 0.005 35.965", "Ga 7.991 4.011 37.589", "Pd 2.025 0.004 38.838", "Pd 0.054 0.004 40.854", "Pd 6.034 0.004 42.729", "Pd 8.045 6.043 38.940", "Pd 6.035 6.036 40.853", "Pd 4.033 6.021 42.713", "As -0.180 5.945 33.321", "Ga 1.859 2.042 34.690", "As 1.987 4.011 36.123", "Ga 4.019 0.005 37.430", "Pd 6.058 4.011 39.006", "Pd 4.020 4.011 40.844", "Pd 2.037 4.011 42.730", "Pd 4.089 2.051 38.833", "Pd 2.070 2.019 40.796", "Pd 0.043 2.014 42.706", "As -0.180 2.078 33.321", "Ga 1.859 5.981 34.690", "As 1.965 0.004 36.027", "Ga 4.412 4.011 37.237", "Pd 6.024 0.005 38.893", "Pd 4.020 0.004 40.795", "Pd 2.041 0.004 42.711", "Pd 4.089 5.972 38.833", "Pd 2.070 6.003 40.796", "Pd 0.043 6.008 42.705", "Pd 8.041 4.011 44.581", "Pd 6.027 4.011 46.435", "Pd 4.017 4.010 48.313", "Pd 2.002 4.010 50.174", "Pd 8.005 4.010 52.024", "Pd 6.000 4.010 53.895", "Pd 6.035 2.009 44.574", "Pd 4.026 2.010 46.447", "Pd 2.011 2.007 48.310", "Pd 8.013 2.007 50.173", "Pd 6.001 2.006 52.024", "Pd 3.997 2.006 53.895", "Pd 8.044 0.004 44.574", "Pd 6.028 0.004 46.438", "Pd 4.014 0.003 48.312", "Pd 2.003 0.003 50.177", "Pd 8.005 0.003 52.024", "Pd 6.000 0.003 53.895", "Pd 6.035 6.012 44.574", "Pd 4.026 6.012 46.447", "Pd 2.011 6.014 48.310", "Pd 8.013 6.013 50.173", "Pd 6.001 6.013 52.024", "Pd 3.997 6.013 53.895", "Pd 4.035 4.011 44.576", "Pd 2.022 4.011 46.443", "Pd 8.019 4.010 48.311", "Pd 6.009 4.010 50.177", "Pd 3.998 4.010 52.024", "Pd 1.993 4.010 53.895", "Pd 2.029 2.003 44.586", "Pd 8.028 2.007 46.444", "Pd 6.019 2.007 48.310", "Pd 4.006 2.007 50.172", "Pd 1.994 2.006 52.024", "Pd 8.004 2.006 53.895", "Pd 4.024 0.004 44.587", "Pd 2.017 0.004 46.444", "Pd 8.022 0.003 48.313", "Pd 6.010 0.003 50.177", "Pd 3.998 0.003 52.024", "Pd 1.993 0.003 53.895", "Pd 2.029 6.018 44.586", "Pd 8.028 6.014 46.444", "Pd 6.019 6.013 48.310", "Pd 4.006 6.013 50.172", "Pd 1.994 6.013 52.024", "Pd 8.004 6.013 53.895"]}, "notes_on_the_results": {"warnings": ["With spin, a site in the second atomic layer of GaAs kept a moment, but the metal turned magnetic too. It is given without spin, and so lies somewhat too high."]}, "run_times": ["r²SCAN relaxation in our DFT code, 25 runs (166 atoms): 406 to 1,612 s each on 16 vCPUs (AMD EPYC, Intel Xeon).", "search of the dopant's sites with the learned potential PET-MAD (166 atoms): 274 s on 16 vCPUs (AMD EPYC).", "r²SCAN single point in our DFT code, 14 runs (166 to 332 atoms): 336 to 936 s each on 32 vCPUs (AMD EPYC).", "HSE06 single point in our DFT code, 8 runs (166 atoms): 505 to 666 s each on 32 vCPUs (AMD EPYC).", "r²SCAN single point in our DFT code, 8 runs (166 atoms): 162 to 224 s each on 16 vCPUs (AMD EPYC).", "r²SCAN relaxation in our DFT code, 4 runs (332 atoms): 584 to 1,012 s each on 32 vCPUs (AMD EPYC).", "run in our DFT code that needed a larger machine (332 atoms): 347 s on 32 vCPUs (AMD EPYC).", "run in our DFT code that needed a larger machine (332 atoms): 248 s on 60 vCPUs (AMD EPYC).", "r²SCAN single point in our DFT code (332 atoms): 554 s on 60 vCPUs (AMD EPYC).", "r²SCAN band edges of a bulk crystal in our DFT code, 2 runs (2 atoms): 5 to 7 s each on 16 vCPUs (AMD EPYC).", "HSE06 band edges of a bulk crystal in our DFT code (2 atoms): 8 s on 16 vCPUs (AMD EPYC)."]}